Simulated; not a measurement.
{"formula": "RbCeNiF6", "space_group": "P-31c", "property": "band gap", "method": {"name": "HSE06, without phonons or spin–orbit coupling", "program": "dft", "known_error": "In our tests on 44 magnetic insulators of 3d metals, HSE06 missed the measured gap, mostly an edge of absorption, by 0.7 eV on average, and was usually too wide."}, "notes": ["Excitations within a partly filled d shell can absorb light far below this gap.", "The remaining notes are on the crystal's structure and ground state.", "r²SCAN+U can choose the wrong magnetic order, or give one to a crystal that really has none."], "caution": "The crystal's structure or ground state is in some doubt; see the notes after the results.", "values": {"band_gap_eV": 4.29, "gap_type": "direct", "valence_top_at": "Γ", "conduction_bottom_at": "Γ", "least_direct_gap_eV": 4.29, "sizes_of_the_largest_moments_within_atomic_spheres_μB": {"Ni": 1.76, "Ce": 0.94}}, "structure": {"cell": {"a": 5.839, "c": 11.675}, "sites": [["Rb", "2b", 0, 0, 0], ["Ce", "2c", "1/3", "2/3", 0.25], ["Ni", "2d", "2/3", "1/3", 0.25], ["F", "12i", 0.0369, 0.3912, 0.6527]], "relaxed_in": "r²SCAN+U (U = 1 eV on Ce and 2.4 eV on Ni)", "starting_structure": "a calculated one from the Alexandria database"}, "ground_state": {"method": "r²SCAN+U", "program": "dft", "energy_above_hull_meV_per_atom": 132, "band_gap_eV": 2.29, "magnetic_order": "ferromagnetic", "kind_of_order_is_decided_in_this_method": false}, "notes_on_the_results": {"notes": ["Both edges belong to the majority spin.", "The valence bands are as high at M, to within 0.01 eV.", "The remaining notes are on the crystal's structure and ground state.", "The magnetic order is undecided, since the lowest states are too close to rank with confidence."]}, "run_times": {"this_property": ["HSE06 single point with band energies (18 atoms, 32 k-points, bands at 3 k-points, spin-polarised): 4.1 min on 16 vCPUs (Intel Xeon)."]}}